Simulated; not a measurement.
{"formula": "C14H10F6N2", "space_group": "P-1", "property": "effective masses", "method": {"name": "r²SCAN+rVV10 without spin–orbit coupling or phonons, as the bare bands' conductivity masses, averaged over each edge's carriers at 300 K", "program": "The DFT code and BoltzTraP2 26.3.1"}, "notes": ["A carrier's mass is the harmonic mean over directions.", "The distance to the next band is the least at one k-point, among the states within 0.1 eV of the edge.", "A density-of-states mass gives the effective density of states at 300 K, and can lie under the conductivity mass where a band isn't parabolic.", "Values are capped at 50 mₑ. A heavier mass is only rough, and the interpolation's noise can make it far too light.", "Coordinates of k are in the reciprocal axes of the conventional cell.", "The remaining notes are on the crystal's structure and ground state.", "In a crystal of molecules, the gap in r²SCAN+rVV10 was typically 35 to 45% narrower than by G₀W₀ in our tests."], "values": {"electron_mass_mₑ": 11, "electron_masses_by_direction_mₑ": {"along b": 4.7, "at 10° from the normal to the bc plane": 21, "normal to the ab plane": "over 50"}, "electron_density_of_states_mass_mₑ": 11, "effective_density_of_conduction_states_at_300_K_per_cm3": 9.5e+20, "conduction_bottom_at": "zone-boundary point k = (0.5, 0, 0.5)", "distance_to_the_next_conduction_band_eV": 0.19, "hole_mass_mₑ": 23, "hole_masses_by_direction_mₑ": {"at 10° from b": 12, "at 25° from the normal to the bc plane": 37, "at 13° from the normal to the ab plane": 47}, "hole_density_of_states_mass_mₑ": 12, "effective_density_of_valence_states_at_300_K_per_cm3": 9.8e+20, "valence_top_at": "zone-boundary point k = (0.5, 0, 0.5)", "distance_to_the_next_valence_band_eV": 0.0}, "structure": {"cell": {"a": 6.441, "b": 9.035, "c": 11.93, "alpha": 84.59, "beta": 78.91, "gamma": 72.32}, "sites": [["C", "2i", 0.0113, 0.4933, 0.3613], ["C", "2i", 0.027, 0.3629, 0.1506], ["C", "2i", 0.0678, 0.2027, 0.4142], ["C", "2i", 0.0645, 0.1357, 0.3001], ["C", "2i", 0.1039, 0.8928, 0.1301], ["C", "2i", 0.1637, 0.3372, 0.3468], ["C", "2i", 0.1748, 0.2579, 0.2308], ["C", "2i", 0.2036, 0.9677, 0.3041], ["C", "2i", 0.2283, 0.0753, 0.4692], ["C", "2i", 0.2282, 0.8605, 0.2276], ["C", "2i", 0.3005, 0.9473, 0.4069], ["C", "2i", 0.3711, 0.3417, 0.3756], ["C", "2i", 0.3879, 0.7014, 0.2311], ["C", "2i", 0.4109, 0.1946, 0.1647], ["H", "2i", 0.0033, 0.1829, 0.8604], ["H", "2i", 0.0997, 0.8469, 0.7193], ["H", "2i", 0.0903, 0.7465, 0.5315], ["H", "2i", 0.002, 0.0127, 0.1232], ["H", "2i", 0.2175, 0.8648, 0.049], ["H", "2i", 0.2719, 0.0874, 0.5502], ["H", "2i", 0.3146, 0.6142, 0.2122], ["H", "2i", 0.4133, 0.8391, 0.432], ["H", "2i", 0.4486, 0.6684, 0.3116], ["H", "2i", 0.4683, 0.3051, 0.8366], ["N", "2i", 0.1076, 0.383, 0.6239], ["N", "2i", 0.4689, 0.6541, 0.5968], ["F", "2i", 0.024, 0.2839, 0.0616], ["F", "2i", 0.0941, 0.4873, 0.1093], ["F", "2i", 0.1818, 0.5847, 0.7955], ["F", "2i", 0.4162, 0.1097, 0.0778], ["F", "2i", 0.4505, 0.8955, 0.769], ["F", "2i", 0.4958, 0.3111, 0.1212]], "relaxed_in": "r²SCAN+rVV10", "starting_structure": "a measured one from the Crystallography Open Database"}, "ground_state": {"method": "r²SCAN+rVV10", "program": "dft", "energy_above_hull_meV_per_atom": 393, "magnetic_order": "none"}, "notes_on_the_results": {"notes": ["Electrons, whose edge lies at the zone-boundary point k = (0.5, 0, 0.5): 4.67 mₑ along b, 21.3 at 10° from the normal to the bc plane and 190 normal to the ab plane, with a harmonic mean of 11.3. Their density-of-states mass, with all bands and valleys, is 11.3 mₑ. At the edge's own wavevector, the next band lies 0.36 eV higher. Among the states within 0.1 eV of the edge, that vertical distance falls to about 0.19 eV.", "The remaining notes are on the crystal's structure and ground state.", "Its volume ends 9% smaller than in the measured structure from which it began. The calculation leaves out thermal and zero-point expansion."], "on_the_method": {"known_error": "We have no test on crystals of molecules or on bands as narrow as its electrons' and holes', whose masses depend strongly on the functional, and whose real carriers often hop as small polarons."}}, "run_times": {"this_property": ["r²SCAN+rVV10 single point with band energies, 5 runs (64 atoms, 18 k-points): from 16 s (bands at 1 k-point) to 2.5 min (bands at 270 k-points) on 16 vCPUs (Intel Xeon), summing to 7.7 min.", "BoltzTraP2, band interpolation and Boltzmann transport (64 atoms, 5 bands, 289 irreducible k-points): 3 s on 4 vCPUs (AMD EPYC).", "Together these used 2.1 vCPU-hours."]}}